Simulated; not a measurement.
{"formula": "LaPdGa6", "space_group": "P4/mmm", "property": "surface energy and work function", "of": {"face": "(0 0 1)", "terminations": ["La, with Ga at 1.21 Å beneath it as cut", "Ga, with 2 Ga at 1.39 Å beneath it as cut"]}, "method": {"name": "r²SCAN on a slab", "program": "dft", "known_error": "In our r²SCAN tests, work functions were 0.2 eV too low on average and up to 0.7 (37 faces of 16 crystals), and five elements' mean surface energies within 21% of measurement; compounds' are untested."}, "notes": ["The surface stress is rough: in our test on one face of a metal, it went from 0.8 to 1.9 N/m with the mesh and the thickness.", "The cut breaks 41.6 La–Ga (3.33 to 3.40 Å) and 5.2 Ga–Ga (2.42 Å) bonds per nm², for the two new faces together.", "The slab's two sides differ, so its energy and stress are their means, and any pair of numbers is in the order of the terminations.", "The slab is bare and stoichiometric. A learned potential (PET-OMat) chose its cut and starting positions, from which r²SCAN relaxed it, with its middle held. A reconstruction may have been missed, and no other thickness was tried."], "caution": "Some of these results are doubtful; see the notes after them.", "structure": {"cell": {"a": 4.386, "c": 7.888}, "sites": [["La", "1a", 0, 0, 0], ["Pd", "1b", 0, 0, 0.5], ["Ga", "2h", 0.5, 0.5, 0.1536], ["Ga", "4i", 0, 0.5, 0.3298]], "relaxed_in": "r²SCAN", "starting_structure": "a calculated one from the Materials Project", "slab": {"atoms": 32, "thickness_A": 15.8, "surface_cell": {"a": 4.39, "b": 8.77, "gamma": 90.0}}}, "values": {"mean_surface_energy_J_per_m2": 1.17, "work_function_eV": [2.53, 4.22], "mean_tensile_surface_stress_averaged_over_directions_N_per_m": 0.0, "outer_atoms_move_out_from_slab_middle_A": [{"La": -0.42}, {"Ga": -0.31}]}, "ground_state": {"method": "r²SCAN", "program": "dft", "energy_above_hull_meV_per_atom": 0, "magnetic_order": "none"}, "notes_on_the_results": {"notes": ["Relaxing doubles the face's cell.", "It moves Ga atoms by up to 1.2 Å, so the values are of a face that has rearranged, and may no longer end as it was cut.", "Another cut of this face gives 1.16 J/m²."]}, "run_times": {"this_property": ["The learned potential PET-OMat, first guess at the structure, which DFT may not use (8 atoms): 7 s on 4 vCPUs (Intel Xeon).", "The learned potential PET-OMat, screening and relaxations of candidate slabs, 3 runs (at most 112 atoms): from 44 s (1 face) to 4.3 min (12 faces) on 16 vCPUs, summing to 5.9 min.", "r²SCAN relaxation in a fixed cell, 4 runs (cell with vacuum): from 20 s (24 atoms, 45 k-points, 5 steps) to 80 s (32 atoms, 45 k-points, 6 steps) on 16 vCPUs (AMD EPYC), summing to 3.6 min.", "r²SCAN single point, 6 runs: from 19 s (16 atoms, 819 k-points) to 68 s (32 atoms, 91 k-points, cell with vacuum) on 16 vCPUs (AMD EPYC), summing to 3.7 min.", "r²SCAN single point, 2 runs (8 atoms): 39 s (1,365 k-points) and 89 s (1,495 k-points) on 4 vCPUs (AMD EPYC).", "Together these used 3.7 vCPU-hours.", "These runs were for 4 cuts of its faces together."]}}